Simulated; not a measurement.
{"formula": "Na2SrP2S6·8H2O", "space_group": "C2/c", "property": "effective masses", "method": {"name": "r²SCAN+rVV10 without spin–orbit coupling or phonons, as the bare bands' conductivity masses, averaged over each edge's carriers at 300 K", "program": "The DFT code and BoltzTraP2 26.3.1", "known_error": "We have no test on bands as narrow as its holes', whose masses depend strongly on the functional, and whose real carriers often hop as small polarons, while in our tests the electrons' masses of 12 semiconductors were 8% off HSE06's."}, "notes": ["A carrier's mass is the harmonic mean over directions.", "The distance to the next band is the least at one k-point, among the states within 0.1 eV of the edge.", "A density-of-states mass gives the effective density of states at 300 K, and can lie under the conductivity mass where a band isn't parabolic.", "Coordinates of k are in the reciprocal axes of the conventional cell.", "The remaining notes are on the crystal's structure and ground state.", "The gap in r²SCAN+rVV10 is typically 20 to 30% too narrow, by our tests."], "structure": {"cell": {"a": 14.652, "b": 9.267, "c": 14.115, "beta": 115.15}, "sites": [["Na", "4c", 0.25, 0.25, 0], ["Na", "4e", 0, 0.1785, 0.25], ["Sr", "4e", 0, 0.7444, 0.25], ["H", "8f", 0.0512, 0.0108, 0.9212], ["H", "8f", 0.042, 0.3117, 0.9801], ["H", "8f", 0.0654, 0.0259, 0.6249], ["H", "8f", 0.0892, 0.4417, 0.9501], ["H", "8f", 0.1408, 0.4469, 0.6944], ["H", "8f", 0.1488, 0.4867, 0.2959], ["H", "8f", 0.2043, 0.069, 0.8291], ["H", "8f", 0.2227, 0.2146, 0.7841], ["P", "8f", 0.201, 0.2371, 0.5431], ["O", "8f", 0.0088, 0.0303, 0.6444], ["O", "8f", 0.0865, 0.3352, 0.9463], ["O", "8f", 0.0991, 0.4733, 0.7303], ["O", "8f", 0.1894, 0.1729, 0.8253], ["S", "8f", 0.0679, 0.3274, 0.4497], ["S", "8f", 0.1891, 0.0221, 0.5647], ["S", "8f", 0.2214, 0.1636, 0.3168]], "relaxed_in": "r²SCAN+rVV10", "starting_structure": "a measured one from the Crystallography Open Database"}, "values": {"electron_mass_mₑ": 1.2, "electron_masses_by_direction_mₑ": {"along b": 0.94, "at 2° from c": 1.0, "at 2° from the normal to the bc plane": 1.8}, "electron_mass_within_layers_mₑ": 1.1, "electron_density_of_states_mass_mₑ": 1.1, "effective_density_of_conduction_states_at_300_K_per_cm3": 3e+19, "conduction_bottom_at": "zone-boundary point k = (1, 0, 0)", "distance_to_the_next_conduction_band_eV": 0.25, "hole_mass_mₑ": 10, "hole_masses_by_direction_mₑ": {"at 2° from [101]": 5.8, "at 5° from [10−1]": 15, "along b": 17}, "hole_mass_within_layers_mₑ": 8.6, "hole_density_of_states_mass_mₑ": 9.0, "effective_density_of_valence_states_at_300_K_per_cm3": 6.8e+20, "valence_top_at": "zone-boundary point k = (1, 0, 0)", "distance_to_the_next_valence_band_eV": 0.0}, "ground_state": {"method": "r²SCAN+rVV10", "program": "dft", "energy_above_hull_meV_per_atom": 15, "magnetic_order": "none"}, "run_times": {"this_property": ["r²SCAN+rVV10 single point with band energies, 6 runs (70 atoms, 15 k-points): from 26 s (bands at 24 k-points) to 2.3 min (bands at 320 k-points) on 16 vCPUs (AMD EPYC), summing to 9.4 min.", "BoltzTraP2, band interpolation and Boltzmann transport (70 atoms, 13 bands, 501 irreducible k-points): 14 s on 4 vCPUs (AMD EPYC).", "Together these used 2.5 vCPU-hours."]}}